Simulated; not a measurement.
{"formula": "Hg2SO4", "space_group": "P2/c", "property": "Bader charges", "method": {"name": "r²SCAN+rVV10, with Bader's analysis of the density", "program": "our DFT code", "known_error": "In our tests on over 100 crystals, our DFT code's and VASP's mean charges of an element differed by 0.01 e in the median, and by about 0.3 e at most, in perchlorates, where our DFT code's match a calculation with all the electrons."}, "notes": ["Sites are numbered by element in the order of the structure's list, and are given only where an element's atoms differ by 0.05 e or more.", "A Bader charge is not an oxidation state: in a salt it's usually smaller, and in an alloy it also counts how the atoms share the space.", "Our own script averages the atoms' charges, and gives any maximum of the density on a bond between two like atoms of a non-metal or metalloid to those atoms.", "The values leave out spin–orbit coupling.", "The remaining notes are on the crystal's structure and ground state.", "The gap in r²SCAN+rVV10 is typically 20 to 30% too narrow, by our tests."], "structure": {"cell": {"a": 6.309, "b": 4.366, "c": 8.332, "beta": 92.38}, "sites": [["Hg", "4g", 0.3089, 0.061, 0.0267], ["S", "2e", 0, 0.4402, 0.25], ["O", "4g", 0.0025, 0.2343, 0.1043], ["O", "4g", 0.1961, 0.3811, 0.7595]], "relaxed_in": "r²SCAN+rVV10", "starting_structure": "a measured one from the Crystallography Open Database"}, "values": {"mean_charges_e": {"Hg": 0.7, "S": 4.04, "O": -1.36}, "charges_of_unlike_sites_e": {"O1": -1.32, "O2": -1.4}, "mean_basin_volumes_Å3": {"Hg": 26.8, "S": 3.5, "O": 14.4}}, "ground_state": {"method": "r²SCAN+rVV10", "program": "our DFT code", "energy_above_hull_meV_per_atom": 0, "magnetic_order": "none"}, "run_times": {"this_property": ["Our DFT code, r²SCAN+rVV10 single point with Bader charges (14 atoms, 180 k-points): 12 s on 16 vCPUs (AMD EPYC)."]}}